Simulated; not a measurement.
{"formula": "LaSc3(BO3)4", "space_group": "C2/c", "property": "spin–orbit splittings at the band edges", "method": {"name": "r²SCAN with spin–orbit coupling", "program": "dft", "known_error": "In our tests on 11 semiconductors with no atom heavier than tellurium, r²SCAN's split-off energies were typically 5% under the measured ones (in Carrier and Wei, arXiv:cond-mat/0403409), while its gaps are usually too narrow, and its spin splittings have had only one test against measurement (Sakano et al., arXiv:1205.3005)."}, "notes": ["The bands, and so the gap, were made self-consistent with spin–orbit coupling, with no atom moved.", "The crystal has an inversion, which with time reversal keeps every level twofold, so no band's spins are split.", "Coordinates of k are in the reciprocal axes of the conventional cell.", "The remaining notes are on the crystal's structure and ground state.", "The gap in r²SCAN is typically 20 to 30% too narrow, by our tests."], "values": {"r²SCAN_gap_without_the_coupling_eV": 4.99, "r²SCAN_gap_with_the_coupling_eV": 4.97, "valence_top_at": "Γ", "conduction_bottom_at": "near k = (0, 0.67, 0)", "valence_spin_splitting_meV": 0, "valence_spin_splitting_coefficient_α_eV_Å": 0, "conduction_spin_splitting_meV": 0, "conduction_spin_splitting_coefficient_α_eV_Å": 0}, "structure": {"cell": {"a": 7.732, "b": 9.886, "c": 12.071, "beta": 105.33}, "sites": [["La", "4e", 0, 0.0372, 0.25], ["Sc", "4e", 0, 0.575, 0.25], ["Sc", "8f", 0.0487, 0.2509, 0.5258], ["B", "8f", 0.2014, 0.3056, 0.2258], ["B", "8f", 0.246, 0.025, 0.0002], ["O", "8f", 0.0684, 0.24, 0.1468], ["O", "8f", 0.0994, 0.0922, 0.9334], ["O", "8f", 0.11, 0.4062, 0.9313], ["O", "8f", 0.1634, 0.2716, 0.7061], ["O", "8f", 0.2025, 0.4428, 0.2417], ["O", "8f", 0.245, 0.1145, 0.4934]], "relaxed_in": "r²SCAN", "starting_structure": "a measured one from the Crystallography Open Database"}, "ground_state": {"method": "r²SCAN", "program": "dft", "energy_above_hull_meV_per_atom": 0, "magnetic_order": "none"}, "notes_on_the_results": {"notes": ["Without the coupling, neither edge is a threefold level that lies clear of the other bands, so no split-off energy is given."]}, "run_times": {"this_property": ["r²SCAN+SOC single point with band energies (40 atoms, 24 k-points, with a search for the band edges over many further k-points): 40 s on 16 vCPUs (AMD EPYC)."]}}